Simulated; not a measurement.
{"formula": "CsCdBr3", "space_group": "Pm-3m", "property": "dielectric response", "method": {"name": "r²SCAN perturbation theory for the field, and r²SCAN+rVV10 finite displacements for the vibrations, at 0 K", "program": "dft", "known_error": "In our tests against measurements, in r²SCAN, electronic permittivities of main-group and closed-shell compounds were typically 4% too high (65 crystals), and static ones under 20 were 4% off (85, mostly measured at room temperature)."}, "notes": ["In our tests on crystals that have gaps under 1.5 eV and no Pb or Bi, the electronic permittivity was up to 40% off.", "The indices and the reflectance, at normal incidence, hold well below the gap and above the vibrations, and the polarisability is by Clausius and Mossotti's relation.", "Tensors have x along a and y in the plane of a and b, and a Born tensor is that of the atom at its site's listed position, with a row for each direction of the field.", "The listed frequencies are harmonic, at Γ and transverse, with each degenerate set given once. Stability away from Γ wasn't calculated.", "The remaining notes are on the crystal's structure and ground state.", "A real form can lie above another if it is made at high pressure or temperature. DFT can also misrank two forms, as r²SCAN puts rutile above anatase, and hcp Co above bcc.", "The gap of a halide in r²SCAN+rVV10 is typically 25 to 35% too narrow, by our tests."], "caution": "The crystal's structure or ground state is in some doubt; see the notes after the results.", "structure": {"cell": {"a": 5.494}, "sites": [["Cs", "1a", 0, 0, 0], ["Cd", "1b", 0.5, 0.5, 0.5], ["Br", "3c", 0, 0.5, 0.5]], "relaxed_in": "r²SCAN+rVV10", "starting_structure": "a calculated one from the Materials Project"}, "values": {"static_permittivity": 11.7, "electronic_permittivity": 3.75, "ionic_permittivity": 7.98, "refractive_index": 1.94, "principal_refractive_indices": [1.937, 1.937, 1.937], "birefringence": 0.0, "reflectance_below_the_gap": 0.102, "electronic_polarisability_Å3_per_formula_unit": 18.9, "static_permittivity_tensor": [[11.7, 0, 0], [0, 11.7, 0], [0, 0, 11.7]], "electronic_permittivity_tensor": [[3.75, 0, 0], [0, 3.75, 0], [0, 0, 3.75]], "born_charges_e": [{"site": "Cs", "mean": 1.33}, {"site": "Cd", "mean": 2.88}, {"site": "Br", "mean": -1.4, "tensor": [[-2.48, 0, 0], [0, -0.87, 0], [0, 0, -0.87]]}], "infrared_active_frequencies_cm-1": [41, 58, 163], "permittivity_that_each_adds": [0.78, 5.97, 1.23], "other_optical_frequencies_cm-1": [52], "highest_polar_longitudinal_frequency_cm-1": 192}, "measured": ["Measured on CsCdBr3 (hexagonal, P63/mmc): refractive index 1.76 (at 1000 nm).", "Measured on CsCdBr3 (P63/mmc): refractive index 1.76 (at 1000 nm, quoted in a review table)."], "ground_state": {"method": "r²SCAN+rVV10", "program": "dft", "energy_above_hull_meV_per_atom": 18, "magnetic_order": "none"}, "notes_on_the_results": {"notes": ["Of the 7.98 that the ions add to the mean permittivity, 5.97 comes from the vibration at 58 cm⁻¹ (kinetic energy 56% Br and 37% Cs), 1.23 from that at 163 cm⁻¹ (78% Br and 22% Cd) and 0.78 from that at 41 cm⁻¹ (48% Cd, 35% Cs and 17% Br). The polar vibrations' mean frequency, weighted by what each adds and taken over inverse squares, is 59 cm⁻¹.", "The lowest optical vibration's kinetic energy is 48% Cd, 35% Cs and 17% Br, and the highest one's 78% Br and 22% Cd.", "The structure's symmetry forbids piezoelectricity.", "The remaining notes are on the crystal's structure and ground state.", "The crystal lies 18 meV per atom above another structure of this formula, one from the Materials Project in space group P6_3/mmc."]}, "run_times": {"this_property": ["r²SCAN+rVV10 finite-difference Γ-point phonons with their ground state (5 atoms, 5×5×5 k-mesh): 12 s on 16 vCPUs (Intel Xeon).", "r²SCAN DFPT permittivity and Born charges with their ground state (5 atoms, 5×5×5 k-mesh, further k-points of its own for the field's response): 23 s on 4 vCPUs (Intel Xeon).", "Together these used 4.7 vCPU-minutes."]}}